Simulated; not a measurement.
{"material": "amorphous Al₀.₉Y₀.₁O₁.₅ on GaN", "family": "amorphous insulators on GaN and silicon carbide", "design": {"channel": "GaN", "host": "Al", "guest": "Y", "share": 0.1, "nitrogen": 0}, "what": "one periodic stack of amorphous Al₀.₉Y₀.₁O₁.₅ and GaN(0001), with two interfaces", "formula": "Al45Ga120Y5H18N120O84", "method": "Quenched from the melt with the learned potential PET-MAD, and partly relaxed in r²SCAN with the channel's inner planes held. The barriers use this stack's line-up, HSE06 edges for the channel, and dielectric-dependent PBE0 edges for the vibrating glass. The channel is two mirrored halves, whose backs are capped with hydrogen and face each other across a gap.", "check_against_measurements": {"summary": "Barriers for holes were compared with 18 photoemission values from three groups, mostly of simple oxides on GaN. A change of insulator within one group's values was 0.63 eV off, against 1.03 eV for predicting no change, but among the metal oxides alone it was hardly better than predicting no change. Barriers for electrons failed the same check (1.6 eV off, no better than no change), and oxynitrides, the interface's own dipole and the other properties are unchecked.", "properties": {"barrier for holes": {"bar": "missed, with an error in a change of 0.63 eV, where 0.5 was allowed and predicting no change gives 1.03", "least_change_taken_as_resolved": "0.65 eV"}}, "failed": {"barrier for electrons": "an error in a change of 1.63 eV, against a bar of 0.50 and 1.60 for predicting no change"}}, "known_limit": "Against 12 measured cases on GaN and SiC, ten of this method's conduction edges were within about 0.8 eV, as often high as low. MgO's was about 3 eV too low, and that of an oxide of Al and Ti 1.5 eV too high. So a change in the barrier for electrons between insulators was no better than predicting none.", "caveats": ["By our own rule, a cell is partly crystallised if its cations' strongest Bragg peak is over half a perfect crystal's. Glassy ones have 0.15 to 0.4 of it, and some lie between.", "The hybrid's gaps of these glasses can miss those of real films by about 2 eV either way. Silica's is 9.9 eV against a measured 8.9 (Afanas'ev and Stesmans, 2000), and MgO's barriers on GaN are 2.3 eV for holes and 0.1 for electrons, against a measured 1.2 and 2.8 (Supardan and colleagues, 2019)."], "against_photoemission": "This very pair wasn't compared. In the check's Al₂O₃ on GaN, the insulator's conduction edge over the channel's valence edge is 0.13 eV above the median of 3 series of measurements (whose values span 0.8 eV), and the barrier for holes is within 0.1 eV of the median of 2 series of measurements (whose values span 0.8 eV). This design may miss by another amount.", "quench_ps": 13.8, "partly_crystallised": false, "strongest_bragg_peak_of_the_cations": 0.152, "barriers_ev": {"electrons": 2.205, "holes": 1.69}, "r2scan_gap_at_one_k_point_ev": 2.189, "largest_force_left_ev_angstrom": 0.067, "structure_from_learned_potential": {"lattice_angstrom": [[9.567, 5.524, 0.0], [-9.567, 5.524, 0.0], [0.0, 0.0, 45.391]], "sites_fractional": [["Ga", 0.9946, 0.4942, 0.6185], ["Ga", 0.1634, 0.835, 0.6174], ["Ga", 0.9956, 0.9983, 0.6146], ["Ga", 0.1662, 0.3352, 0.6191], ["Ga", 0.3335, 0.6675, 0.6166], ["Ga", 0.3371, 0.1708, 0.6185], ["Ga", 0.4967, 0.502, 0.6185], ["Ga", 0.6676, 0.8328, 0.6152], ["Ga", 0.4982, 0.9954, 0.6191], ["Ga", 0.6666, 0.3392, 0.6191], ["Ga", 0.8381, 0.6706, 0.6197], ["Ga", 0.837, 0.1648, 0.6216], ["N", 0.1631, 0.6653, 0.6053], ["N", 0.3347, 0.0015, 0.6048], ["N", 0.1676, 0.1678, 0.605], ["N", 0.332, 0.4999, 0.6032], ["N", 0.4996, 0.8337, 0.6026], ["N", 0.5007, 0.3371, 0.6038], ["N", 0.6685, 0.6642, 0.6048], ["N", 0.83, 0.0027, 0.6022], ["N", 0.6673, 0.1677, 0.6078], ["N", 0.8327, 0.5021, 0.6039], ["N", 0.9999, 0.8317, 0.6023], ["N", 0.9981, 0.33, 0.6043], ["Ga", 0.1657, 0.666, 0.5613], ["Ga", 0.3338, 0.0004, 0.5613], ["Ga", 0.1674, 0.1676, 0.5613], ["Ga", 0.3332, 0.4995, 0.5607], ["Ga", 0.4999, 0.8337, 0.5603], ["Ga", 0.5005, 0.3342, 0.5611], ["Ga", 0.6673, 0.6656, 0.5612], ["Ga", 0.8327, 0.0013, 0.5601], ["Ga", 0.6676, 0.167, 0.5625], ["Ga", 0.8332, 0.5006, 0.5612], ["Ga", 0.9995, 0.8321, 0.5602], ["Ga", 0.9994, 0.3322, 0.5615], ["N", 0.0, 0.5, 0.5468], ["N", 0.1667, 0.8333, 0.5468], ["N", 0.0, 0.0, 0.5468], ["N", 0.1667, 0.3333, 0.5468], ["N", 0.3333, 0.6667, 0.5468], ["N", 0.3333, 0.1667, 0.5468], ["N", 0.5, 0.5, 0.5468], ["N", 0.6667, 0.8333, 0.5468], ["N", 0.5, 0.0, 0.5468], ["N", 0.6667, 0.3333, 0.5468], ["N", 0.8333, 0.6667, 0.5468], ["N", 0.8333, 0.1667, 0.5468], ["Ga", 0.0, 0.5, 0.5037], ["Ga", 0.1667, 0.8333, 0.5037], ["Ga", 0.0, 0.0, 0.5037], ["Ga", 0.1667, 0.3333, 0.5037], ["Ga", 0.3333, 0.6667, 0.5037], ["Ga", 0.3333, 0.1667, 0.5037], ["Ga", 0.5, 0.5, 0.5037], ["Ga", 0.6667, 0.8333, 0.5037], ["Ga", 0.5, 0.0, 0.5037], ["Ga", 0.6667, 0.3333, 0.5037], ["Ga", 0.8333, 0.6667, 0.5037], ["Ga", 0.8333, 0.1667, 0.5037], ["N", 0.1667, 0.6667, 0.4896], ["N", 0.3333, 1.0, 0.4896], ["N", 0.1667, 0.1667, 0.4896], ["N", 0.3333, 0.5, 0.4896], ["N", 0.5, 0.8333, 0.4896], ["N", 0.5, 0.3333, 0.4896], ["N", 0.6667, 0.6667, 0.4896], ["N", 0.8333, 1.0, 0.4896], ["N", 0.6667, 0.1667, 0.4896], ["N", 0.8333, 0.5, 0.4896], ["N", 0.0, 0.8333, 0.4896], ["N", 1.0, 0.3333, 0.4896], ["Ga", 0.1667, 0.6667, 0.4465], ["Ga", 0.3333, 1.0, 0.4465], ["Ga", 0.1667, 0.1667, 0.4465], ["Ga", 0.3333, 0.5, 0.4465], ["Ga", 0.5, 0.8333, 0.4465], ["Ga", 0.5, 0.3333, 0.4465], ["Ga", 0.6667, 0.6667, 0.4465], ["Ga", 0.8333, 1.0, 0.4465], ["Ga", 0.6667, 0.1667, 0.4465], ["Ga", 0.8333, 0.5, 0.4465], ["Ga", 0.0, 0.8333, 0.4465], ["Ga", 1.0, 0.3333, 0.4465], ["N", 0.0, 0.5, 0.4324], ["N", 0.1667, 0.8333, 0.4324], ["N", 0.0, 0.0, 0.4324], ["N", 0.1667, 0.3333, 0.4324], ["N", 0.3333, 0.6667, 0.4324], ["N", 0.3333, 0.1667, 0.4324], ["N", 0.5, 0.5, 0.4324], ["N", 0.6667, 0.8333, 0.4324], ["N", 0.5, 0.0, 0.4324], ["N", 0.6667, 0.3333, 0.4324], ["N", 0.8333, 0.6667, 0.4324], ["N", 0.8333, 0.1667, 0.4324], ["Ga", 0.0, 0.5, 0.3893], ["Ga", 0.1667, 0.8333, 0.3893], ["Ga", 0.0, 0.0, 0.3893], ["Ga", 0.1667, 0.3333, 0.3893], ["Ga", 0.3333, 0.6667, 0.3893], ["Ga", 0.3333, 0.1667, 0.3893], ["Ga", 0.5, 0.5, 0.3893], ["Ga", 0.6667, 0.8333, 0.3893], ["Ga", 0.5, 0.0, 0.3893], ["Ga", 0.6667, 0.3333, 0.3893], ["Ga", 0.8333, 0.6667, 0.3893], ["Ga", 0.8333, 0.1667, 0.3893], ["N", 0.1667, 0.6667, 0.3752], ["N", 0.3333, 1.0, 0.3752], ["N", 0.1667, 0.1667, 0.3752], ["N", 0.3333, 0.5, 0.3752], ["N", 0.5, 0.8333, 0.3752], ["N", 0.5, 0.3333, 0.3752], ["N", 0.6667, 0.6667, 0.3752], ["N", 0.8333, 1.0, 0.3752], ["N", 0.6667, 0.1667, 0.3752], ["N", 0.8333, 0.5, 0.3752], ["N", 0.0, 0.8333, 0.3752], ["N", 1.0, 0.3333, 0.3752], ["H", 0.3333, 1.0, 0.3527], ["H", 0.1667, 0.1667, 0.3527], ["H", 0.3333, 0.5, 0.3527], ["H", 0.5, 0.8333, 0.3527], ["H", 0.6667, 0.6667, 0.3527], ["H", 0.6667, 0.1667, 0.3527], ["H", 0.8333, 0.5, 0.3527], ["H", 0.0, 0.8333, 0.3527], ["H", 1.0, 0.3333, 0.3527], ["Ga", 0.004, 0.5096, 0.998], ["Ga", 0.173, 0.8391, 0.0012], ["Ga", 0.0098, 0.0061, 0.0003], ["Ga", 0.1704, 0.3401, 0.0013], ["Ga", 0.3459, 0.6744, 0.0024], ["Ga", 0.339, 0.1701, 0.0027], ["Ga", 0.5038, 0.5, 0.0036], ["Ga", 0.6768, 0.8428, 0.0018], ["Ga", 0.5045, 0.0012, 0.0001], ["Ga", 0.6736, 0.3409, 0.999], ["Ga", 0.8357, 0.6703, 0.9992], ["Ga", 0.8473, 0.1755, 0.9961], ["N", 0.1742, 0.6706, 0.0134], ["N", 0.3393, 0.0027, 0.0153], ["N", 0.1748, 0.1757, 0.0148], ["N", 0.3374, 0.5035, 0.0157], ["N", 0.5096, 0.8412, 0.0157], ["N", 0.5081, 0.3351, 0.0157], ["N", 0.6703, 0.6711, 0.0144], ["N", 0.8444, 0.0112, 0.0139], ["N", 0.6752, 0.1717, 0.0109], ["N", 0.8371, 0.5051, 0.0138], ["N", 0.0032, 0.8343, 0.014], ["N", 0.0034, 0.3423, 0.0131], ["Ga", 0.167, 0.6665, 0.0569], ["Ga", 0.3343, 0.9999, 0.0578], ["Ga", 0.1677, 0.1679, 0.0576], ["Ga", 0.3333, 0.5, 0.0581], ["Ga", 0.5014, 0.8347, 0.058], ["Ga", 0.5015, 0.3332, 0.0581], ["Ga", 0.6678, 0.6676, 0.0575], ["Ga", 0.8354, 0.0027, 0.0569], ["Ga", 0.6685, 0.1677, 0.0558], ["Ga", 0.8337, 0.5006, 0.0568], ["Ga", 0.0, 0.8332, 0.057], ["Ga", 0.9996, 0.3343, 0.0565], ["N", 0.0, 0.5, 0.0713], ["N", 0.1667, 0.8333, 0.0713], ["N", 0.0, 0.0, 0.0713], ["N", 0.1667, 0.3333, 0.0713], ["N", 0.3333, 0.6667, 0.0713], ["N", 0.3333, 0.1667, 0.0713], ["N", 0.5, 0.5, 0.0713], ["N", 0.6667, 0.8333, 0.0713], ["N", 0.5, 0.0, 0.0713], ["N", 0.6667, 0.3333, 0.0713], ["N", 0.8333, 0.6667, 0.0713], ["N", 0.8333, 0.1667, 0.0713], ["Ga", 0.0, 0.5, 0.1144], ["Ga", 0.1667, 0.8333, 0.1144], ["Ga", 0.0, 0.0, 0.1144], ["Ga", 0.1667, 0.3333, 0.1144], ["Ga", 0.3333, 0.6667, 0.1144], ["Ga", 0.3333, 0.1667, 0.1144], ["Ga", 0.5, 0.5, 0.1144], ["Ga", 0.6667, 0.8333, 0.1144], ["Ga", 0.5, 0.0, 0.1144], ["Ga", 0.6667, 0.3333, 0.1144], ["Ga", 0.8333, 0.6667, 0.1144], ["Ga", 0.8333, 0.1667, 0.1144], ["N", 0.1667, 0.6667, 0.1285], ["N", 0.3333, 1.0, 0.1285], ["N", 0.1667, 0.1667, 0.1285], ["N", 0.3333, 0.5, 0.1285], ["N", 0.5, 0.8333, 0.1285], ["N", 0.5, 0.3333, 0.1285], ["N", 0.6667, 0.6667, 0.1285], ["N", 0.8333, 1.0, 0.1285], ["N", 0.6667, 0.1667, 0.1285], ["N", 0.8333, 0.5, 0.1285], ["N", 0.0, 0.8333, 0.1285], ["N", 1.0, 0.3333, 0.1285], ["Ga", 0.1667, 0.6667, 0.1717], ["Ga", 0.3333, 1.0, 0.1717], ["Ga", 0.1667, 0.1667, 0.1717], ["Ga", 0.3333, 0.5, 0.1717], ["Ga", 0.5, 0.8333, 0.1717], ["Ga", 0.5, 0.3333, 0.1717], ["Ga", 0.6667, 0.6667, 0.1717], ["Ga", 0.8333, 1.0, 0.1717], ["Ga", 0.6667, 0.1667, 0.1717], ["Ga", 0.8333, 0.5, 0.1717], ["Ga", 0.0, 0.8333, 0.1717], ["Ga", 1.0, 0.3333, 0.1717], ["N", 0.0, 0.5, 0.1858], ["N", 0.1667, 0.8333, 0.1858], ["N", 0.0, 0.0, 0.1858], ["N", 0.1667, 0.3333, 0.1858], ["N", 0.3333, 0.6667, 0.1858], ["N", 0.3333, 0.1667, 0.1858], ["N", 0.5, 0.5, 0.1858], ["N", 0.6667, 0.8333, 0.1858], ["N", 0.5, 0.0, 0.1858], ["N", 0.6667, 0.3333, 0.1858], ["N", 0.8333, 0.6667, 0.1858], ["N", 0.8333, 0.1667, 0.1858], ["Ga", 0.0, 0.5, 0.2289], ["Ga", 0.1667, 0.8333, 0.2289], ["Ga", 0.0, 0.0, 0.2289], ["Ga", 0.1667, 0.3333, 0.2289], ["Ga", 0.3333, 0.6667, 0.2289], ["Ga", 0.3333, 0.1667, 0.2289], ["Ga", 0.5, 0.5, 0.2289], ["Ga", 0.6667, 0.8333, 0.2289], ["Ga", 0.5, 0.0, 0.2289], ["Ga", 0.6667, 0.3333, 0.2289], ["Ga", 0.8333, 0.6667, 0.2289], ["Ga", 0.8333, 0.1667, 0.2289], ["N", 0.1667, 0.6667, 0.243], ["N", 0.3333, 1.0, 0.243], ["N", 0.1667, 0.1667, 0.243], ["N", 0.3333, 0.5, 0.243], ["N", 0.5, 0.8333, 0.243], ["N", 0.5, 0.3333, 0.243], ["N", 0.6667, 0.6667, 0.243], ["N", 0.8333, 1.0, 0.243], ["N", 0.6667, 0.1667, 0.243], ["N", 0.8333, 0.5, 0.243], ["N", 0.0, 0.8333, 0.243], ["N", 1.0, 0.3333, 0.243], ["H", 0.3333, 1.0, 0.2654], ["H", 0.1667, 0.1667, 0.2654], ["H", 0.3333, 0.5, 0.2654], ["H", 0.5, 0.8333, 0.2654], ["H", 0.6667, 0.6667, 0.2654], ["H", 0.6667, 0.1667, 0.2654], ["H", 0.8333, 0.5, 0.2654], ["H", 0.0, 0.8333, 0.2654], ["H", 1.0, 0.3333, 0.2654], ["Y", 0.2872, 0.3243, 0.8822], ["Al", 0.2766, 0.1372, 0.6914], ["O", 0.4883, 0.2413, 0.7618], ["Y", 0.6608, 0.6841, 0.7203], ["O", 0.7783, 0.3734, 0.7875], ["O", 0.4624, 0.6783, 0.7038], ["Al", 0.6541, 0.2372, 0.7628], ["Al", 0.7296, 0.4917, 0.8063], ["O", 0.9143, 0.9695, 0.7557], ["O", 0.6953, 0.8665, 0.9613], ["O", 0.0553, 0.6444, 0.7641], ["O", 0.0503, 0.8129, 0.7173], ["O", 0.6203, 0.4699, 0.7095], ["Y", 0.6896, 0.1538, 0.9243], ["Al", 0.0729, 0.0257, 0.9254], ["O", 0.8089, 0.6646, 0.9585], ["Al", 0.3595, 0.9289, 0.8255], ["Al", 0.1229, 0.7044, 0.9376], ["O", 0.6715, 0.3663, 0.957], ["O", 0.5887, 0.9325, 0.9095], ["O", 0.4689, 0.4988, 0.7538], ["Al", 0.5834, 0.6135, 0.8327], ["Al", 0.309, 0.6518, 0.7237], ["O", 0.3027, 0.9054, 0.7674], ["O", 0.9066, 0.8798, 0.914], ["O", 0.8565, 0.8633, 0.7014], ["O", 0.3314, 0.5041, 0.9115], ["O", 0.8049, 0.3893, 0.9082], ["O", 0.0423, 0.0231, 0.962], ["O", 0.3306, 0.6671, 0.7622], ["O", 0.6311, 0.7687, 0.7623], ["O", 0.4771, 0.3763, 0.911], ["O", 0.8607, 0.1403, 0.6621], ["O", 0.9352, 0.9374, 0.6513], ["Al", 0.9096, 0.7476, 0.892], ["O", 0.923, 0.3483, 0.8446], ["Al", 0.3157, 0.0863, 0.7764], ["O", 0.4627, 0.9383, 0.6596], ["O", 0.6929, 0.0557, 0.839], ["O", 0.203, 0.8554, 0.9605], ["Al", 0.5117, 0.3728, 0.6775], ["O", 0.4181, 0.0927, 0.8094], ["Al", 0.8313, 0.5306, 0.933], ["O", 0.943, 0.4507, 0.6574], ["Al", 0.4118, 0.2354, 0.8255], ["O", 0.8824, 0.2113, 0.9545], ["O", 0.2082, 0.4896, 0.7072], ["Y", 0.5326, 0.8542, 0.8653], ["Al", 0.1137, 0.2099, 0.8158], ["O", 0.268, 0.7216, 0.9192], ["O", 0.7841, 0.9401, 0.8014], ["O", 0.2797, 0.7836, 0.71], ["O", 0.6594, 0.8321, 0.6557], ["O", 0.5871, 0.6962, 0.9218], ["Al", 0.915, 0.3694, 0.8843], ["O", 0.7469, 0.6044, 0.904], ["O", 0.1067, 0.1932, 0.9132], ["Al", 0.4865, 0.3698, 0.737], ["Al", 0.8632, 0.1602, 0.8511], ["Al", 0.0214, 0.9639, 0.7283], ["O", 0.2552, 0.1854, 0.8031], ["O", 0.6649, 0.3861, 0.6591], ["Al", 0.8912, 0.1091, 0.7669], ["O", 0.9043, 0.5125, 0.7108], ["O", 0.3863, 0.9503, 0.8637], ["Al", 0.3535, 0.5075, 0.9492], ["Al", 0.8332, 0.5042, 0.676], ["O", 0.82, 0.6823, 0.7516], ["Al", 0.5685, 0.5541, 0.8997], ["Al", 0.9561, 0.4484, 0.81], ["Al", 0.946, 0.644, 0.737], ["O", 0.3765, 0.1629, 0.963], ["O", 0.3473, 0.1828, 0.8617], ["Al", 0.7138, 0.0919, 0.7242], ["O", 0.0021, 0.2342, 0.7921], ["Al", 0.9944, 0.8524, 0.6768], ["O", 0.8969, 0.178, 0.7299], ["Al", 0.3076, 0.8926, 0.6786], ["Al", 0.7596, 0.7748, 0.9381], ["Al", 0.3574, 0.0632, 0.8856], ["Al", 0.2132, 0.7167, 0.7827], ["Al", 0.3244, 0.5141, 0.6758], ["O", 0.4351, 0.5948, 0.8118], ["O", 0.0986, 0.0466, 0.694], ["O", 0.9937, 0.6754, 0.912], ["O", 0.3563, 0.6713, 0.6568], ["Al", 0.241, 0.5844, 0.8972], ["O", 0.9528, 0.8552, 0.8041], ["O", 0.6909, 0.7891, 0.8497], ["O", 0.2175, 0.0037, 0.9129], ["O", 0.157, 0.8594, 0.6585], ["Al", 0.0436, 0.2906, 0.9329], ["O", 0.4921, 0.9717, 0.959], ["Al", 0.2698, 0.5351, 0.8296], ["O", 0.9041, 0.5721, 0.8227], ["O", 0.1782, 0.3839, 0.9607], ["Al", 0.8037, 0.803, 0.778], ["O", 0.0738, 0.4295, 0.9039], ["O", 0.3751, 0.203, 0.6583], ["O", 0.3071, 0.6382, 0.8619], ["O", 0.8733, 0.6716, 0.6612], ["O", 0.958, 0.8125, 0.8568], ["O", 0.1741, 0.3676, 0.6589], ["O", 0.6602, 0.949, 0.7014], ["O", 0.1852, 0.8016, 0.8175], ["Al", 0.8139, 0.9643, 0.6748], ["Y", 0.9989, 0.3411, 0.6912], ["Al", 0.5173, 0.8191, 0.6761], ["O", 0.6659, 0.216, 0.7254], ["Al", 0.4984, 0.3218, 0.9451], ["O", 0.3348, 0.0246, 0.7035], ["O", 0.4032, 0.6751, 0.9635], ["O", 0.4687, 0.4927, 0.6601], ["O", 0.4619, 0.4479, 0.9642], ["O", 0.144, 0.5468, 0.8073], ["Al", 0.2334, 0.9024, 0.7321], ["Al", 0.3498, 0.0093, 0.9431], ["Al", 0.6455, 0.975, 0.8034], ["O", 0.6966, 0.0881, 0.7709], ["O", 0.4956, 0.5272, 0.8649], ["O", 0.9756, 0.0889, 0.8427], ["O", 0.7054, 0.6389, 0.8045], ["O", 0.1893, 0.0355, 0.748], ["O", 0.2068, 0.3578, 0.8395], ["O", 0.478, 0.1231, 0.9153], ["Al", 0.0103, 0.7581, 0.8239], ["O", 0.3706, 0.3, 0.7073], ["O", 0.5683, 0.3912, 0.8237], ["Al", 0.4672, 0.6319, 0.7735], ["Al", 0.8672, 0.8998, 0.8334], ["Al", 0.5317, 0.8231, 0.941], ["O", 0.4696, 0.8646, 0.8141], ["O", 0.993, 0.5562, 0.9587], ["O", 0.8476, 0.1866, 0.8893]]}, "structure_after_r2scan": {"lattice_angstrom": [[9.567, 5.524, 0.0], [-9.567, 5.524, 0.0], [0.0, 0.0, 45.391]], "sites_fractional": [["Ga", 0.991, 0.4905, 0.6184], ["Ga", 0.1599, 0.8322, 0.6173], ["Ga", 0.9917, 0.9943, 0.6149], ["Ga", 0.1629, 0.3316, 0.6186], ["Ga", 0.3302, 0.6635, 0.6162], ["Ga", 0.333, 0.1663, 0.6186], ["Ga", 0.4932, 0.4977, 0.6185], ["Ga", 0.6636, 0.8295, 0.6149], ["Ga", 0.4928, 0.9908, 0.6193], ["Ga", 0.6627, 0.3344, 0.6189], ["Ga", 0.8342, 0.6663, 0.6193], ["Ga", 0.8332, 0.1608, 0.6213], ["N", 0.1599, 0.6625, 0.6053], ["N", 0.3312, 0.9983, 0.6045], ["N", 0.164, 0.1637, 0.605], ["N", 0.3295, 0.4965, 0.6029], ["N", 0.496, 0.8308, 0.6025], ["N", 0.4969, 0.3329, 0.6039], ["N", 0.6647, 0.6608, 0.6047], ["N", 0.827, 0.9993, 0.602], ["N", 0.6631, 0.1632, 0.6077], ["N", 0.829, 0.4981, 0.6038], ["N", 0.9961, 0.8283, 0.6022], ["N", 0.9946, 0.3267, 0.6041], ["Ga", 0.1652, 0.6658, 0.5615], ["Ga", 0.3335, 0.0001, 0.5613], ["Ga", 0.167, 0.1671, 0.5614], ["Ga", 0.333, 0.4992, 0.5607], ["Ga", 0.4994, 0.8335, 0.5603], ["Ga", 0.5, 0.3337, 0.5612], ["Ga", 0.6668, 0.6651, 0.5613], ["Ga", 0.8325, 0.001, 0.5602], ["Ga", 0.6668, 0.1661, 0.5626], ["Ga", 0.8328, 0.5002, 0.5612], ["Ga", 0.9992, 0.8319, 0.5602], ["Ga", 0.999, 0.3319, 0.5614], ["N", 0.0, 0.5, 0.5468], ["N", 0.1667, 0.8333, 0.5468], ["N", 0.0, 0.0, 0.5468], ["N", 0.1667, 0.3333, 0.5468], ["N", 0.3333, 0.6667, 0.5468], ["N", 0.3333, 0.1667, 0.5468], ["N", 0.5, 0.5, 0.5468], ["N", 0.6667, 0.8333, 0.5468], ["N", 0.5, 0.0, 0.5468], ["N", 0.6667, 0.3333, 0.5468], ["N", 0.8333, 0.6667, 0.5468], ["N", 0.8333, 0.1667, 0.5468], ["Ga", 0.0, 0.5, 0.5037], ["Ga", 0.1667, 0.8333, 0.5037], ["Ga", 0.0, 0.0, 0.5037], ["Ga", 0.1667, 0.3333, 0.5037], ["Ga", 0.3333, 0.6667, 0.5037], ["Ga", 0.3333, 0.1667, 0.5037], ["Ga", 0.5, 0.5, 0.5037], ["Ga", 0.6667, 0.8333, 0.5037], ["Ga", 0.5, 0.0, 0.5037], ["Ga", 0.6667, 0.3333, 0.5037], ["Ga", 0.8333, 0.6667, 0.5037], ["Ga", 0.8333, 0.1667, 0.5037], ["N", 0.1667, 0.6667, 0.4896], ["N", 0.3333, 1.0, 0.4896], ["N", 0.1667, 0.1667, 0.4896], ["N", 0.3333, 0.5, 0.4896], ["N", 0.5, 0.8333, 0.4896], ["N", 0.5, 0.3333, 0.4896], ["N", 0.6667, 0.6667, 0.4896], ["N", 0.8333, 1.0, 0.4896], ["N", 0.6667, 0.1667, 0.4896], ["N", 0.8333, 0.5, 0.4896], ["N", 0.0, 0.8333, 0.4896], ["N", 1.0, 0.3333, 0.4896], ["Ga", 0.1667, 0.6667, 0.4465], ["Ga", 0.3333, 1.0, 0.4465], ["Ga", 0.1667, 0.1667, 0.4465], ["Ga", 0.3333, 0.5, 0.4465], ["Ga", 0.5, 0.8333, 0.4465], ["Ga", 0.5, 0.3333, 0.4465], ["Ga", 0.6667, 0.6667, 0.4465], ["Ga", 0.8333, 1.0, 0.4465], ["Ga", 0.6667, 0.1667, 0.4465], ["Ga", 0.8333, 0.5, 0.4465], ["Ga", 0.0, 0.8333, 0.4465], ["Ga", 1.0, 0.3333, 0.4465], ["N", 0.0, 0.5, 0.4324], ["N", 0.1667, 0.8333, 0.4324], ["N", 0.0, 0.0, 0.4324], ["N", 0.1667, 0.3333, 0.4324], ["N", 0.3333, 0.6667, 0.4324], ["N", 0.3333, 0.1667, 0.4324], ["N", 0.5, 0.5, 0.4324], ["N", 0.6667, 0.8333, 0.4324], ["N", 0.5, 0.0, 0.4324], ["N", 0.6667, 0.3333, 0.4324], ["N", 0.8333, 0.6667, 0.4324], ["N", 0.8333, 0.1667, 0.4324], ["Ga", 0.0, 0.5, 0.3893], ["Ga", 0.1667, 0.8333, 0.3893], ["Ga", 0.0, 0.0, 0.3893], ["Ga", 0.1667, 0.3333, 0.3893], ["Ga", 0.3333, 0.6667, 0.3893], ["Ga", 0.3333, 0.1667, 0.3893], ["Ga", 0.5, 0.5, 0.3893], ["Ga", 0.6667, 0.8333, 0.3893], ["Ga", 0.5, 0.0, 0.3893], ["Ga", 0.6667, 0.3333, 0.3893], ["Ga", 0.8333, 0.6667, 0.3893], ["Ga", 0.8333, 0.1667, 0.3893], ["N", 0.1667, 0.6667, 0.3752], ["N", 0.3333, 1.0, 0.3752], ["N", 0.1667, 0.1667, 0.3752], ["N", 0.3333, 0.5, 0.3752], ["N", 0.5, 0.8333, 0.3752], ["N", 0.5, 0.3333, 0.3752], ["N", 0.6667, 0.6667, 0.3752], ["N", 0.8333, 1.0, 0.3752], ["N", 0.6667, 0.1667, 0.3752], ["N", 0.8333, 0.5, 0.3752], ["N", 0.0, 0.8333, 0.3752], ["N", 1.0, 0.3333, 0.3752], ["H", 0.3333, 1.0, 0.3527], ["H", 0.1667, 0.1667, 0.3527], ["H", 0.3333, 0.5, 0.3527], ["H", 0.5, 0.8333, 0.3527], ["H", 0.6667, 0.6667, 0.3527], ["H", 0.6667, 0.1667, 0.3527], ["H", 0.8333, 0.5, 0.3527], ["H", 0.0, 0.8333, 0.3527], ["H", 1.0, 0.3333, 0.3527], ["Ga", 0.0016, 0.5077, 0.9981], ["Ga", 0.1706, 0.837, 0.0007], ["Ga", 0.007, 0.0037, 0.9999], ["Ga", 0.168, 0.3386, 0.0012], ["Ga", 0.3433, 0.6726, 0.0022], ["Ga", 0.3369, 0.1679, 0.0023], ["Ga", 0.5011, 0.4988, 0.0035], ["Ga", 0.6746, 0.841, 0.0015], ["Ga", 0.5022, 0.9993, 0.9997], ["Ga", 0.6715, 0.3397, 0.999], ["Ga", 0.8333, 0.6682, 0.9989], ["Ga", 0.8447, 0.1738, 0.996], ["N", 0.1722, 0.6692, 0.0134], ["N", 0.3372, 0.0008, 0.0151], ["N", 0.1725, 0.1736, 0.0144], ["N", 0.335, 0.5022, 0.0157], ["N", 0.5077, 0.8393, 0.0154], ["N", 0.5057, 0.3337, 0.0156], ["N", 0.6684, 0.6697, 0.0143], ["N", 0.842, 0.0093, 0.0137], ["N", 0.6731, 0.1703, 0.0109], ["N", 0.8352, 0.5038, 0.0138], ["N", 0.0014, 0.8325, 0.0139], ["N", 0.0013, 0.3405, 0.0132], ["Ga", 0.1667, 0.6664, 0.0568], ["Ga", 0.334, 0.9996, 0.0576], ["Ga", 0.1673, 0.1677, 0.0573], ["Ga", 0.3329, 0.4999, 0.0581], ["Ga", 0.5012, 0.8345, 0.0578], ["Ga", 0.5012, 0.333, 0.0579], ["Ga", 0.6676, 0.6675, 0.0574], ["Ga", 0.8351, 0.0025, 0.0567], ["Ga", 0.6682, 0.1674, 0.0557], ["Ga", 0.8335, 0.5006, 0.0568], ["Ga", 0.9997, 0.8328, 0.0569], ["Ga", 0.9992, 0.3341, 0.0565], ["N", 0.0, 0.5, 0.0713], ["N", 0.1667, 0.8333, 0.0713], ["N", 0.0, 0.0, 0.0713], ["N", 0.1667, 0.3333, 0.0713], ["N", 0.3333, 0.6667, 0.0713], ["N", 0.3333, 0.1667, 0.0713], ["N", 0.5, 0.5, 0.0713], ["N", 0.6667, 0.8333, 0.0713], ["N", 0.5, 0.0, 0.0713], ["N", 0.6667, 0.3333, 0.0713], ["N", 0.8333, 0.6667, 0.0713], ["N", 0.8333, 0.1667, 0.0713], ["Ga", 0.0, 0.5, 0.1144], ["Ga", 0.1667, 0.8333, 0.1144], ["Ga", 0.0, 0.0, 0.1144], ["Ga", 0.1667, 0.3333, 0.1144], ["Ga", 0.3333, 0.6667, 0.1144], ["Ga", 0.3333, 0.1667, 0.1144], ["Ga", 0.5, 0.5, 0.1144], ["Ga", 0.6667, 0.8333, 0.1144], ["Ga", 0.5, 0.0, 0.1144], ["Ga", 0.6667, 0.3333, 0.1144], ["Ga", 0.8333, 0.6667, 0.1144], ["Ga", 0.8333, 0.1667, 0.1144], ["N", 0.1667, 0.6667, 0.1285], ["N", 0.3333, 1.0, 0.1285], ["N", 0.1667, 0.1667, 0.1285], ["N", 0.3333, 0.5, 0.1285], ["N", 0.5, 0.8333, 0.1285], ["N", 0.5, 0.3333, 0.1285], ["N", 0.6667, 0.6667, 0.1285], ["N", 0.8333, 1.0, 0.1285], ["N", 0.6667, 0.1667, 0.1285], ["N", 0.8333, 0.5, 0.1285], ["N", 0.0, 0.8333, 0.1285], ["N", 1.0, 0.3333, 0.1285], ["Ga", 0.1667, 0.6667, 0.1717], ["Ga", 0.3333, 1.0, 0.1717], ["Ga", 0.1667, 0.1667, 0.1717], ["Ga", 0.3333, 0.5, 0.1717], ["Ga", 0.5, 0.8333, 0.1717], ["Ga", 0.5, 0.3333, 0.1717], ["Ga", 0.6667, 0.6667, 0.1717], ["Ga", 0.8333, 1.0, 0.1717], ["Ga", 0.6667, 0.1667, 0.1717], ["Ga", 0.8333, 0.5, 0.1717], ["Ga", 0.0, 0.8333, 0.1717], ["Ga", 1.0, 0.3333, 0.1717], ["N", 0.0, 0.5, 0.1858], ["N", 0.1667, 0.8333, 0.1858], ["N", 0.0, 0.0, 0.1858], ["N", 0.1667, 0.3333, 0.1858], ["N", 0.3333, 0.6667, 0.1858], ["N", 0.3333, 0.1667, 0.1858], ["N", 0.5, 0.5, 0.1858], ["N", 0.6667, 0.8333, 0.1858], ["N", 0.5, 0.0, 0.1858], ["N", 0.6667, 0.3333, 0.1858], ["N", 0.8333, 0.6667, 0.1858], ["N", 0.8333, 0.1667, 0.1858], ["Ga", 0.0, 0.5, 0.2289], ["Ga", 0.1667, 0.8333, 0.2289], ["Ga", 0.0, 0.0, 0.2289], ["Ga", 0.1667, 0.3333, 0.2289], ["Ga", 0.3333, 0.6667, 0.2289], ["Ga", 0.3333, 0.1667, 0.2289], ["Ga", 0.5, 0.5, 0.2289], ["Ga", 0.6667, 0.8333, 0.2289], ["Ga", 0.5, 0.0, 0.2289], ["Ga", 0.6667, 0.3333, 0.2289], ["Ga", 0.8333, 0.6667, 0.2289], ["Ga", 0.8333, 0.1667, 0.2289], ["N", 0.1667, 0.6667, 0.243], ["N", 0.3333, 1.0, 0.243], ["N", 0.1667, 0.1667, 0.243], ["N", 0.3333, 0.5, 0.243], ["N", 0.5, 0.8333, 0.243], ["N", 0.5, 0.3333, 0.243], ["N", 0.6667, 0.6667, 0.243], ["N", 0.8333, 1.0, 0.243], ["N", 0.6667, 0.1667, 0.243], ["N", 0.8333, 0.5, 0.243], ["N", 0.0, 0.8333, 0.243], ["N", 1.0, 0.3333, 0.243], ["H", 0.3333, 1.0, 0.2654], ["H", 0.1667, 0.1667, 0.2654], ["H", 0.3333, 0.5, 0.2654], ["H", 0.5, 0.8333, 0.2654], ["H", 0.6667, 0.6667, 0.2654], ["H", 0.6667, 0.1667, 0.2654], ["H", 0.8333, 0.5, 0.2654], ["H", 0.0, 0.8333, 0.2654], ["H", 1.0, 0.3333, 0.2654], ["Y", 0.276, 0.3145, 0.8818], ["Al", 0.2644, 0.125, 0.6919], ["O", 0.4775, 0.2311, 0.7619], ["Y", 0.6508, 0.6725, 0.7202], ["O", 0.7666, 0.3607, 0.7873], ["O", 0.4548, 0.6683, 0.7032], ["Al", 0.6401, 0.222, 0.763], ["Al", 0.719, 0.4816, 0.8053], ["O", 0.8995, 0.9595, 0.7553], ["O", 0.6884, 0.8586, 0.9608], ["O", 0.0867, 0.6858, 0.7561], ["O", 0.0341, 0.8028, 0.7136], ["O", 0.6119, 0.4592, 0.7094], ["Y", 0.678, 0.1396, 0.9241], ["Al", 0.0626, 0.0164, 0.9249], ["O", 0.8019, 0.6577, 0.9584], ["Al", 0.3506, 0.9206, 0.825], ["Al", 0.1153, 0.6974, 0.9373], ["O", 0.6654, 0.3642, 0.9573], ["O", 0.5778, 0.9187, 0.9086], ["O", 0.4597, 0.4877, 0.7534], ["Al", 0.5688, 0.5911, 0.8321], ["Al", 0.3014, 0.6415, 0.7232], ["O", 0.3182, 0.908, 0.767], ["O", 0.8964, 0.8699, 0.9134], ["O", 0.8424, 0.8535, 0.7009], ["O", 0.3194, 0.4952, 0.911], ["O", 0.7938, 0.3773, 0.9086], ["O", 0.0328, 0.0116, 0.9616], ["O", 0.3241, 0.6561, 0.7617], ["O", 0.6205, 0.7564, 0.7618], ["O", 0.4666, 0.3668, 0.9113], ["O", 0.8531, 0.1336, 0.6618], ["O", 0.9275, 0.9311, 0.6513], ["Al", 0.8997, 0.7366, 0.8918], ["O", 0.9086, 0.334, 0.8448], ["Al", 0.3087, 0.0718, 0.7757], ["O", 0.4499, 0.9296, 0.6595], ["O", 0.6782, 0.0395, 0.839], ["O", 0.1991, 0.8496, 0.9601], ["Al", 0.5033, 0.3605, 0.6776], ["O", 0.4109, 0.086, 0.8099], ["Al", 0.8232, 0.5212, 0.9329], ["O", 0.9376, 0.4439, 0.6572], ["Al", 0.3997, 0.2269, 0.825], ["O", 0.8756, 0.2046, 0.9546], ["O", 0.2018, 0.4788, 0.707], ["Y", 0.5175, 0.8352, 0.8646], ["Al", 0.0994, 0.1945, 0.8154], ["O", 0.256, 0.71, 0.9183], ["O", 0.7673, 0.9217, 0.8019], ["O", 0.2714, 0.7709, 0.7089], ["O", 0.6501, 0.8285, 0.655], ["O", 0.5772, 0.6835, 0.922], ["Al", 0.9014, 0.3549, 0.8845], ["O", 0.7375, 0.5932, 0.9038], ["O", 0.0962, 0.1841, 0.9133], ["Al", 0.4781, 0.3592, 0.7369], ["Al", 0.8485, 0.1441, 0.851], ["Al", 0.0085, 0.9517, 0.7285], ["O", 0.2435, 0.1745, 0.8028], ["O", 0.6579, 0.3764, 0.659], ["Al", 0.8783, 0.1006, 0.766], ["O", 0.8944, 0.5013, 0.7107], ["O", 0.3722, 0.9363, 0.8632], ["Al", 0.3468, 0.5029, 0.9484], ["Al", 0.8262, 0.4951, 0.6756], ["O", 0.8154, 0.6741, 0.7515], ["Al", 0.5594, 0.5432, 0.8992], ["Al", 0.9417, 0.4311, 0.8106], ["Al", 0.9391, 0.6404, 0.7346], ["O", 0.3726, 0.1586, 0.9625], ["O", 0.3373, 0.1738, 0.8614], ["Al", 0.7018, 0.084, 0.7231], ["O", 0.9878, 0.2214, 0.7921], ["Al", 0.9831, 0.8434, 0.6766], ["O", 0.8841, 0.1698, 0.7292], ["Al", 0.2968, 0.8869, 0.6794], ["Al", 0.751, 0.765, 0.9377], ["Al", 0.3461, 0.0518, 0.8848], ["Al", 0.2178, 0.7176, 0.7818], ["Al", 0.3191, 0.5057, 0.6756], ["O", 0.4211, 0.579, 0.8115], ["O", 0.0869, 0.0459, 0.6955], ["O", 0.9841, 0.666, 0.912], ["O", 0.352, 0.6621, 0.6561], ["Al", 0.2262, 0.5717, 0.8964], ["O", 0.9407, 0.8438, 0.804], ["O", 0.6773, 0.7688, 0.85], ["O", 0.208, 0.9962, 0.9125], ["O", 0.1498, 0.858, 0.6581], ["Al", 0.0364, 0.283, 0.9332], ["O", 0.4887, 0.9685, 0.9588], ["Al", 0.2532, 0.5204, 0.8282], ["O", 0.8961, 0.5628, 0.8204], ["O", 0.1725, 0.378, 0.9605], ["Al", 0.7926, 0.793, 0.7778], ["O", 0.0607, 0.4163, 0.9038], ["O", 0.3661, 0.1906, 0.6588], ["O", 0.2871, 0.6216, 0.8606], ["O", 0.8656, 0.6626, 0.6607], ["O", 0.9487, 0.7982, 0.8565], ["O", 0.1685, 0.3612, 0.6583], ["O", 0.6482, 0.9414, 0.7007], ["O", 0.1764, 0.794, 0.8157], ["Al", 0.8038, 0.9568, 0.6747], ["Y", 0.9934, 0.3314, 0.6908], ["Al", 0.5067, 0.8112, 0.6759], ["O", 0.6508, 0.2046, 0.7255], ["Al", 0.4926, 0.3206, 0.9456], ["O", 0.3134, 0.0083, 0.7056], ["O", 0.3952, 0.6699, 0.963], ["O", 0.4614, 0.4812, 0.6599], ["O", 0.4554, 0.4452, 0.9643], ["O", 0.1284, 0.5354, 0.805], ["Al", 0.2103, 0.8711, 0.7344], ["Al", 0.3435, 0.0041, 0.9424], ["Al", 0.6325, 0.9607, 0.8032], ["O", 0.6862, 0.0772, 0.7711], ["O", 0.4809, 0.5129, 0.865], ["O", 0.9612, 0.0736, 0.8425], ["O", 0.6935, 0.6273, 0.8035], ["O", 0.1654, 0.0024, 0.7507], ["O", 0.1907, 0.3441, 0.8389], ["O", 0.4686, 0.1091, 0.914], ["Al", 0.0018, 0.7492, 0.8233], ["O", 0.3625, 0.2882, 0.7074], ["O", 0.5561, 0.387, 0.8234], ["Al", 0.4582, 0.6192, 0.7734], ["Al", 0.8513, 0.8831, 0.8334], ["Al", 0.5254, 0.8136, 0.9404], ["O", 0.4555, 0.8498, 0.8137], ["O", 0.9873, 0.55, 0.9588], ["O", 0.8338, 0.1725, 0.8891]]}, "definitions": "The barrier for holes is the channel's valence edge less the insulator's, and that for electrons is the insulator's conduction edge less the channel's. By our own rule, the glass's valence edge passes over one filled level for every 20 anions, which in oxides usually puts it 0.2 to 0.7 eV under the highest, and with nitrogen can put it further. Its conduction edge passes over up to as many empty levels that are spread over fewer than ten atoms.", "run_times": ["r²SCAN and HSE06 on the channel's crystal (4 atoms): 11 s on 16 vCPUs (Intel Xeon).", "melt, quench and vibrations of the glass with PET-MAD, 6 runs (120 atoms): 1,290 to 1,602 s each on 4 vCPUs (Intel Xeon).", "r²SCAN relaxation of the glass in the DFT code, 6 runs (120 atoms): 128 to 296 s each on 16 vCPUs (AMD EPYC, Intel Xeon).", "levels of the glass in the DFT code, once with HSE06 and twice with dielectric-dependent PBE0, 6 runs (120 atoms): 147 to 430 s each on 16 vCPUs (AMD EPYC, Intel Xeon).", "melt and quench of the insulator on the channel with PET-MAD, 10 runs (302 atoms): 955 to 2,778 s each on 16 vCPUs (AMD EPYC, Intel Xeon).", "r²SCAN relaxation of the stack in the DFT code, 10 runs (392 atoms): 277 to 527 s each on 16 vCPUs (AMD EPYC, Intel Xeon)."]}